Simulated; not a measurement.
{"formula": "Zr2TiIn", "space_group": "P4/mmm", "property": "magnetic ground state among collinear orders", "method": {"name": "r²SCAN", "program": "dft", "known_error": "On metals with no moment on V to Ni or in an f shell in our tests, it told rightly whether a magnet has a net moment or is an antiferromagnet in 4 of 7, gave moments to 7 of 18 that have no magnetic order, and made weak magnets' moments several times too large. Its competing phases and elements may have used any of our builds. Put on one zero, their energies agreed within 0.13 meV per atom in nine of ten, but about one magnetic run in fifty ended in another state."}, "notes": ["The moments are spins alone, and a site's is that within a sphere whose radius is about 0.4 of its atom's shortest bond.", "r²SCAN can give a metal moments that are too large, or that the real one lacks, and can choose the wrong order."], "caution": "Some of these results are doubtful; see the notes after them.", "structure": {"cell": {"a": 4.46, "c": 4.263}, "sites": [["Zr", "2e", 0, 0.5, 0.5], ["Ti", "1a", 0, 0, 0], ["In", "1c", 0.5, 0.5, 0]], "relaxed_in": "r²SCAN", "starting_structure": "a calculated one from the Alexandria database"}, "values": {"magnetic_order": "antiferromagnetic", "kind_of_order_is_decided_in_this_method": true, "net_moment_μB_per_formula_unit": 0.0, "site_moments_μB": {"Ti": [1.33, -1.33]}, "list_of_orders": [{"order": "the ground state's order (spins opposed in none of the Ti–Ti pairs at 4.26 Å and half at 4.46 Å)", "energy_meV_per_magnetic_atom": -95}, {"order": "spins opposed in all of the Ti–Ti pairs at 4.26 Å and all at 4.46 Å", "energy_meV_per_magnetic_atom": -53}, {"order": "spins opposed in all of the Ti–Ti pairs at 4.26 Å and none at 4.46 Å", "energy_meV_per_magnetic_atom": -34}, {"order": "spins opposed in none of the Ti–Ti pairs at 4.26 Å and all at 4.46 Å", "energy_meV_per_magnetic_atom": -13.0}, {"order": "no moments", "energy_meV_per_magnetic_atom": 0}]}, "ground_state": {"method": "r²SCAN", "program": "dft", "energy_above_hull_meV_per_atom": 14}, "notes_on_the_results": {"notes": ["By their coarse meshes of k-points, the list's energies can be several meV off.", "Spins are parallel out to 4.26 Å, and opposed in half of the Ti–Ti pairs at 4.46 Å and in half at 6.17 Å. The spins form alternating (100) layers, 4.5 Å apart.", "This is the lowest state found from 18 collinear starts. The list's distances and energies, per Ti, are from rougher runs with fewer k-points, on one structure close to the final one. With the two compared states relaxed and with the full k-points, this state lies 78 meV per Ti below the state without moments.", "In its magnetic order, a distortion strains the crystal by up to 0.6%, which is averaged out in the structure that is given."]}}